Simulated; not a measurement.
{"what": "The passage of one He atom from the gas through monolayer 1H-WSe₂ with two Se vacancies, one in each face and as close as they can be.", "series": ["Gases through monolayer 1H-WSe₂ with two Se vacancies, one in each face and as close as they can be (the gas changes)", "He through openings in monolayer 1H-WSe₂ (the opening changes)", "He through sheets with two chalcogen vacancies, one in each face and as close as they can be (the sheet changes)"], "method": "Plane-wave PAW DFT in VASP 6.6.1, with Gaussian smearing of 0.01 eV, and a correction of the energy for the cell's dipole. Structures, and every value that names no other method, are from r²SCAN+rVV10 on Γ alone, at its own lattice constant. Structures, paths and vibrations are on quicker settings (450 eV, coarser grids and softer datasets), and the values under energies are single points at 500 eV. At each minimum and top the next lower total moment was tried too. So was the next higher, if the free guest and the empty sheet have that much, if moments were opposed, or if the gap for turning a spin was under 1.2 eV. Where a low-lying state had two or more unpaired electrons on separate atoms, one start with those opposed was tried as well. The values of HSE06+D3(BJ), rev-vdW-DF2, RPBE+D3(0) are single points at those structures, from r²SCAN+rVV10's lowest spin state and any of another total within 0.4 eV, and not their own minima or saddles. HSE06's coarse exchange grid moves a helium atom's energy with its place, so each of its values counts from the lone atom at that same place. D3 is added by the library dftd3, with no three-body term. Each value under energies includes the change that r²SCAN+rVV10 gave on a shifted 2×2 k-mesh. The periodic cell is neutral, with one guest, and the sheet free-standing, with no substrate or field. Spin is collinear, with no spin–orbit coupling. Energies are static, with no zero-point or thermal terms, except where they say so.", "search": "The learned potential PET-MAD-S 1.6 proposed the structures. It relaxed the gas from 36 random places and turns within the sheet, each at a fixed height and within 2.1 Å of the defect's middle, and from ten above it. From 6 of the lowest of those in which the gas and the sheet stayed whole, it pulled the gas out to both sides, which gave 6 whole ways through. r²SCAN+rVV10 followed the lowest from end to end, by our own optimiser: each image was relaxed across the path, with a spring to its proposed place, and the saddles of any highest humps were then converged with no spring. A saddle's order was tested only in the gas's own vibrations. Minima were relaxed in r²SCAN+rVV10 with every atom free and the cell fixed. No way was tried on which the gas comes out in pieces or changes atoms with the sheet, and reactions weren't searched for, so a lower route or minimum may exist.", "lab_check": "This kind missed four of its five marks against measurements, in r²SCAN+rVV10, one of them only for want of two rates. The barriers out of bilayer silica's cage for Ar, Kr and Xe are 1% under, 11% over and 22% over those that we infer from release temperatures on Ru (Zhong et al., Adv. Funct. Mater. 29, 1806583), so their rise from Ar to Xe is 57% too steep. Ten wells on graphene are 19% deeper in all than values scaled from graphite's, and neon's twice as deep. Three wells' heights are within 4%. Of twelve measured limits on rates through perfect sheets, ten are met, and for two we have no rate. We found no measured barrier for a known vacancy, boundary or hole, so those are unchecked.", "known_errors": "The search can miss a lower path or minimum. Eight random cases were searched again, harder and from another seed: seven gave the same within 2 meV, and one a top 16% higher. In cells 1.8 times as large, three cases on graphene and h-BN had tops and wells within 7%. The other functionals are at the main one's lattice constant, so part of their spread is strain. In graphene and h-BN, RPBE gains about 0.8 eV for each Å by which the sheet's bonds lengthen in all, which can be most of a low barrier, and rev-vdW-DF2 a third of that. On the chalcogenides that turns the relaxations' noise into up to 0.01 eV, or all of helium's well. ", "definitions": "Energies count from the free, relaxed gas and the empty sheet, unless they say otherwise. The path runs from above the sheet to below it. A height is that of the gas's centre of mass over the sheet's middle plane, as that lies about the opening. A well is a minimum in which the gas is whole, and none of its atoms lies within 1.2 times their covalent radii's sum of one of the sheet's. A minimum that fails that test counts as bonded, but for a noble gas's. The energy that is simply called the well's is that of the lowest before the path's first hump, or where the faces are alike, of any deeper one after its last, whose mirror image would come first. One within the opening is any between the first and last humps, and can lie outside the sheet. The contacts are the shortest, and the tightest for the atoms' covalent radii, and needn't be whole shells. An element's widening is the mean move, away from the gas and within the sheet's plane, of its atom that is nearest to the gas and any up to 0.3 Å further.", "empty_sheet": {"cell": "W27Se52", "lattice_constant_A": 3.304, "faces_are_alike": true, "widest_straight_channel_radius_to_the_nuclei_A": 1.79, "cell_moment_muB": 0, "gap_between_the_cells_levels_at_Γ_eV": {"r²SCAN+rVV10": 1.29, "HSE06+D3(BJ)": 1.69}, "about": "It was relaxed from the lowest form that an earlier search, in our DFT code, had found from starts near the plain cut. One whose atoms have hopped to other sites could be lower.", "largest_move_as_the_opening_relaxed_A": 0.29}, "free_gas": {"moment_muB": 0}, "energies": {"top_over_the_free_gas_eV": {"r²SCAN+rVV10": 4.14, "HSE06+D3(BJ)": 4.15, "rev-vdW-DF2": 4.11, "RPBE+D3(0)": 4.36}, "well_over_the_free_gas_eV": {"r²SCAN+rVV10": -0.021, "HSE06+D3(BJ)": -0.028, "rev-vdW-DF2": -0.035, "RPBE+D3(0)": -0.045}, "top_over_the_well_eV": {"r²SCAN+rVV10": 4.16, "HSE06+D3(BJ)": 4.18, "rev-vdW-DF2": 4.14, "RPBE+D3(0)": 4.4}}, "agreement": {"top_over_the_free_gas": "The 4 functionals span 0.25 eV (6% of r²SCAN+rVV10's value), and agree on the sign.", "well_over_the_free_gas": "The 4 functionals span 0.024 eV (114% of r²SCAN+rVV10's value), and agree on the sign."}, "the_gas's_vibrations_per_cm": {"about": "Harmonic, with the sheet held still, and negative where imaginary. Those under about 100 are within the noise.", "at_the_top": [680, 781], "along_the_path": -49}, "what_zero_point_energy_would_add_to_the_top_eV": 0.091, "rates": {"about": "Passages a second through one opening, from the gas at 1 bar, by harmonic transition-state theory with no tunnelling: the prefactor times exp(−top/kT). The prefactor has the ideal gas's free energy, and its vibrations and zero-point energy, free and at the top, with the sheet held still and soft or imaginary modes taken as at least 50 cm⁻¹. It counts one saddle, however many alike there are, and assumes that the opening is empty, so it's rough, by a factor of ten or more. A method whose rate would exceed that at which the gas arrives at the channel is left out.", "at_25_C": {"the_gas's_entropy_J_per_mol_K": 126, "log10_of_arrivals_per_s": 8.9, "log10_of_the_prefactor_per_s": 5.8, "log10_of_the_rate_per_s": {"r²SCAN+rVV10": -64.2, "HSE06+D3(BJ)": -64.4, "rev-vdW-DF2": -63.7, "RPBE+D3(0)": -67.9}, "spread_in_decades": 4.2}, "at_400_C": {"the_gas's_entropy_J_per_mol_K": 143, "log10_of_arrivals_per_s": 8.7, "log10_of_the_prefactor_per_s": 6.3, "log10_of_the_rate_per_s": {"r²SCAN+rVV10": -24.7, "HSE06+D3(BJ)": -24.8, "rev-vdW-DF2": -24.5, "RPBE+D3(0)": -26.4}, "spread_in_decades": 1.9}}, "well_before_the_top": {"height_A": 3.99, "from_the_axis_A": 0.04, "closest_contacts_A": ["He to W 4.30", "He to W 4.30", "He to W 4.32", "He to Se 3.91", "He to Se 3.91", "He to Se 3.93"], "bader_charge_e": -0.01, "largest_move_of_a_sheet_atom_A": 0.0, "cell_moment_muB": 0, "gap_between_the_cells_levels_at_Γ_eV": {"r²SCAN+rVV10": 1.29, "HSE06+D3(BJ)": 1.68}}, "top_of_the_path": {"height_A": 0.34, "from_the_axis_A": 1.31, "closest_contacts_A": ["He to W 1.83", "He to W 1.91"], "bader_charge_e": -0.13, "widening_A": {"W": 0.35}, "largest_move_of_a_sheet_atom_A": 0.41, "sheet_bonds_opened": ["W–W from 2.80 to 3.45 Å"], "cell_moment_muB": 0, "gap_between_the_cells_levels_at_Γ_eV": {"r²SCAN+rVV10": 0.53, "HSE06+D3(BJ)": 0.91}, "energy_of_deforming_the_sheet_alone_eV": 1.59}, "path": {"about": "In r²SCAN+rVV10 on the quicker settings and the coarser mesh, with the smearing's entropy. Here energies count from the first image, in which the gas is already near the sheet, at about -0.01 eV from the free gas. The images include the saddles that were climbed. The others are only roughly relaxed, on springs, and can lie a few per cent over those. Of two humps that mirror each other only one was climbed. ", "images_height_A": [4.65, 4.1, 3.61, 3.38, 2.81, 2.28, 1.77, 1.26, 0.75, 0.34, -0.26, -0.74, -1.25, -1.77, -2.27, -2.79, -3.33, -3.58, -4.1, -4.65], "images_eV": [0.0, -0.01, 0.0, 0.03, 0.21, 0.72, 1.65, 2.87, 3.91, 4.06, 4.08, 3.92, 2.89, 1.67, 0.74, 0.22, 0.03, 0.0, -0.01, 0.0], "saddles": [{"height_A": 0.34, "eV": 4.06}]}, "structures": {"about": "Cartesian positions in Å, from r²SCAN+rVV10, of the guest and then of 24 of the sheet's atoms about its way.", "cell": [[14.869, 8.585, 0.0], [-14.869, 8.585, 0.0], [0.0, 0.0, 17.0]], "empty": ["W 3.25 -1.88 0.00", "W 1.40 0.81 0.00", "Se 3.16 0.02 1.65", "Se 3.16 0.02 -1.65", "W 4.90 0.95 0.00", "W -1.40 0.81 0.00", "W -3.28 3.76 0.00", "Se -1.60 2.73 1.65", "Se -1.60 2.73 -1.65", "W 0.00 3.75 0.00", "Se 1.60 2.73 1.65", "Se 1.60 2.73 -1.65", "Se 0.00 5.68 1.66", "Se 0.00 5.68 -1.66", "W 3.28 3.76 0.00", "W -3.25 -1.88 0.00", "Se -1.56 -2.75 1.65", "Se -1.56 -2.75 -1.65", "W 0.00 -1.62 0.00", "Se 1.56 -2.75 1.65", "Se 1.56 -2.75 -1.65", "W -4.90 0.95 0.00", "Se -3.16 0.02 1.65", "Se -3.16 0.02 -1.65"], "well_before_the_top": ["He 0.00 0.04 3.99", "W 3.25 -1.88 0.00", "W 1.40 0.81 0.00", "Se 3.16 0.02 1.65", "Se 3.16 0.02 -1.65", "W 4.90 0.95 0.00", "W -1.40 0.81 0.00", "W -3.28 3.76 0.00", "Se -1.60 2.73 1.65", "Se -1.60 2.73 -1.65", "W 0.00 3.75 0.00", "Se 1.60 2.73 1.65", "Se 1.60 2.73 -1.65", "Se 0.00 5.68 1.66", "Se 0.00 5.68 -1.66", "W 3.28 3.76 0.00", "W -3.25 -1.88 0.00", "Se -1.56 -2.75 1.65", "Se -1.56 -2.75 -1.65", "W 0.00 -1.61 0.00", "Se 1.56 -2.75 1.65", "Se 1.56 -2.75 -1.65", "W -4.90 0.95 0.00", "Se -3.16 0.02 1.65", "Se -3.16 0.02 -1.65"], "top_of_the_path": ["He 0.09 1.31 0.35", "W 3.33 -1.90 0.01", "W 1.75 0.60 0.04", "Se 3.34 -0.06 1.76", "Se 3.31 -0.04 -1.72", "W 4.94 0.93 0.01", "W -1.70 0.75 -0.01", "W -3.33 3.80 0.00", "Se -1.66 2.76 1.63", "Se -1.63 2.75 -1.61", "W -0.05 3.90 0.02", "Se 1.62 2.74 1.63", "Se 1.57 2.68 -1.54", "Se -0.01 5.74 1.71", "Se -0.01 5.73 -1.69", "W 3.31 3.78 0.01", "W -3.33 -1.86 -0.01", "Se -1.56 -2.70 1.61", "Se -1.57 -2.70 -1.64", "W 0.11 -1.61 0.00", "Se 1.62 -2.75 1.67", "Se 1.62 -2.75 -1.66", "W -4.94 0.94 -0.01", "Se -3.31 -0.01 1.70", "Se -3.30 -0.01 -1.72"]}, "run_times": ["r²SCAN+rVV10 relaxations of the perfect sheet's unit in VASP, at eight lattice constants (3 atoms): 619 s on 32 vCPUs (AMD EPYC).", "r²SCAN+rVV10 relaxation in VASP, with any trials of other spin states, 5 runs (79 to 80 atoms): 410 to 1,083 s each on 32 vCPUs (AMD EPYC, Intel Xeon).", "a search for resting places and paths, by the learned potential PET-MAD-S 1.6 (80 atoms): 574 s on 8 vCPUs (AMD EPYC).", "r²SCAN+rVV10 relaxation of one image across its path, in VASP, 20 runs (80 atoms): 434 to 2,495 s each on 16 vCPUs (AMD EPYC, Intel Xeon).", "r²SCAN+rVV10 search for a saddle in VASP, with the guest's vibrations and any trials of other spin states there (80 atoms): 3,043 s on 32 vCPUs (AMD EPYC).", "single points in VASP, with any trials of other spin states, by r²SCAN+rVV10, rev-vdW-DF2, RPBE+D3(0), 3 runs (79 to 80 atoms): 3,342 to 10,296 s each on 16 vCPUs (AMD EPYC).", "single points in VASP, with any trials of other spin states, by r²SCAN+rVV10, HSE06+D3(BJ), 3 runs (79 to 80 atoms): 3,016 to 10,381 s each on 32 vCPUs (AMD EPYC).", "single points in VASP, with any trials of other spin states, by r²SCAN+rVV10, HSE06+D3(BJ), 3 runs (1 atoms): 103 to 146 s each on 8 vCPUs (AMD EPYC, Intel Xeon).", "single points in VASP, with any trials of other spin states, by r²SCAN+rVV10 (79 atoms): 5,408 s on 16 vCPUs (AMD EPYC).", "single points in VASP, with any trials of other spin states, by r²SCAN+rVV10, rev-vdW-DF2, RPBE+D3(0) (1 atoms): 256 s on 8 vCPUs (Intel Xeon).", "single points in VASP, with any trials of other spin states, by r²SCAN+rVV10 (1 atoms): 49 s on 8 vCPUs (AMD EPYC)."]}